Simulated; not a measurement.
{"material": "Fe/Pb", "family": "boundaries between two metals", "design": {"metal": "Pb", "partner": "Fe"}, "subject": "The boundary between the closest-packed planes of two metals", "method": "The DFT code: r²SCAN with PAW at 420 eV and Gaussian smearing of 0.2 eV, extrapolated to none, with Fe, Co and Ni ferromagnetic. A periodic stack has five closest-packed layers of each metal, in the smallest cell of any rotation that matches within 3%, or else 5%. The learned potential PET-OMat picks the best of 16 translations and sets the stack's period, and DFT then relaxes the atoms. Co is fcc. The clean faces are slabs of eight layers.", "check_against_measurements": {"summary": "Seven pairs were compared with values from hot multilayers and particles: Ag/Ni (0.76 J/m² for epitaxial layers, Josell 1993, or 0.44, Lewis 2000, while ours is turned by 30°), Ag/Co and Ag/Fe (An 2002 and 2003), Al/Pb (Shi 2002), Cu/Co (Watanabe 2008), Cu/Fe (0.52 to 3.3, Monzen 2002 and others) and Cu/Mo (only the geometric mean of an estimate of 0.5 to 2.0, Yeom 2024). The change between two pairs was 0.19 J/m² off, against 0.51 for predicting no change, but for the two pairs that were measured lowest, ours were 4.0 and 2.1 times the values for the same planes. No pair with Au or an hcp metal was checked, and nor was the work of separation.", "properties": {"energy of the boundary between the two metals": {"bar": "missed, with an error of 0.58 in the logarithm of the ratio between two pairs, against a bar of 0.45 and 1.07 for predicting no change, though it met an easier bar of 0.30 J/m² in their difference", "least_change_taken_as_resolved": "0.3 J/m²"}}}, "limits": "The boundary is abrupt, clean and at 0 K, and whether the two metals would mix or react there isn't tested. Its rotation is the one that gives a small cell, which needn't be the lowest in energy, and a real film may choose another. The result is the mean of the stack's two boundaries.", "values": [{"property": "energy of the boundary between the two metals", "value": 1.024, "unit": "J/m²"}, {"property": "work of separation", "value": 1.804, "unit": "J/m²"}], "report": "Fe is bcc, with neighbours 2.482 Å apart in its (110) plane, whose clean face costs 2.53 J/m². In the joint it has 2.81 µB an atom.\nPb is fcc, with neighbours 3.531 Å apart in its (111) plane, whose clean face costs 0.30 J/m².\nThe joint's cell sets 15 Fe against 8 Pb in each of five layers. To fit, their closest-packed rows are turned 19° apart, and they share a mismatch of 1.4%. The learned potential PET-OMat found and first relaxed its structure, and r²SCAN in the DFT code relaxed its atoms further if its forces asked for that. The stack's period is the potential's, and DFT's stress corrects the energy for it.\nAt 0 K the boundary costs 1.02 J/m² over the equally strained crystals. Parting it into the two unstrained, clean faces takes 1.80 J/m².", "cells": [{"cell": "periodic stack of the two metals", "dft_version": "0.2.0", "k_mesh": [5, 3, 2], "energy_eV": -813264.6554630023, "stress_GPa": [[0.8589, -0.0713, -0.0148], [-0.0713, -0.1564, 0.0089], [-0.0148, 0.0089, -0.2614]], "total_site_moment_bohr_magnetons": 210.24, "start_made_by": "relaxation in the learned potential PET-OMat", "start_angstrom": {"symbols": ["Fe", "Fe", "Fe", "Fe", "Fe", "Fe", "Fe", "Fe", "Fe", "Fe", "Fe", "Fe", "Fe", "Fe", "Fe", "Fe", "Fe", "Fe", "Fe", "Fe", "Fe", "Fe", "Fe", "Fe", "Fe", "Fe", "Fe", "Fe", "Fe", "Fe", "Fe", "Fe", "Fe", "Fe", "Fe", "Fe", "Fe", "Fe", "Fe", "Fe", "Fe", "Fe", "Fe", "Fe", "Fe", "Fe", "Fe", "Fe", "Fe", "Fe", "Fe", "Fe", "Fe", "Fe", "Fe", "Fe", "Fe", "Fe", "Fe", "Fe", "Fe", "Fe", "Fe", "Fe", "Fe", "Fe", "Fe", "Fe", "Fe", "Fe", "Fe", "Fe", "Fe", "Fe", "Fe", "Pb", "Pb", "Pb", "Pb", "Pb", "Pb", "Pb", "Pb", "Pb", "Pb", "Pb", "Pb", "Pb", "Pb", "Pb", "Pb", "Pb", "Pb", "Pb", "Pb", "Pb", "Pb", "Pb", "Pb", "Pb", "Pb", "Pb", "Pb", "Pb", "Pb", "Pb", "Pb", "Pb", "Pb", "Pb", "Pb", "Pb", "Pb", "Pb", "Pb"], "cell": [[7.041075, 0.0, 0.0], [0.0, 12.320864, 0.0], [0.61231, 0.985736, 24.748176]], "positions": [[4.618577, 11.623898, 0.155869], [3.401291, 10.007048, 2.068649], [4.584433, 11.647524, 4.057576], [3.418985, 10.001467, 6.047962], [4.585428, 11.685824, 7.966471], [4.534945, 9.203538, 0.089526], [3.414333, 7.535536, 2.080987], [4.585606, 9.18085, 4.058832], [3.419405, 7.535512, 6.067259], [4.568476, 9.18554, 8.101665], [4.603718, 6.7448, 0.095011], [3.415527, 5.080372, 2.05864], [4.585299, 6.719705, 4.062541], [3.4018, 5.081046, 6.057895], [4.599481, 6.716537, 8.098079], [4.570495, 4.256423, 0.045068], [3.416921, 2.607066, 2.057278], [4.58137, 4.254435, 4.052726], [3.403469, 2.607268, 6.0569], [4.580921, 4.216205, 7.960818], [4.576756, 1.776972, 0.022348], [3.400205, 0.152143, 2.048402], [4.580311, 1.791993, 4.059777], [3.405727, 0.151893, 6.035414], [4.583319, 1.792861, 8.053134], [2.252245, 10.823169, 0.014307], [1.055686, 9.187451, 2.055228], [2.234607, 10.827814, 4.058241], [1.053498, 9.192128, 6.037636], [2.284905, 10.806184, 8.028075], [2.236949, 8.321956, 0.149741], [1.056633, 6.714762, 2.058748], [2.235759, 8.361451, 4.059306], [1.072667, 6.709079, 6.035549], [2.20218, 8.383889, 7.959798], [2.236292, 5.895138, 0.062543], [1.058164, 4.259766, 2.081945], [2.238989, 5.89608, 4.057002], [1.067618, 4.257477, 6.069824], [2.241705, 5.910514, 8.094325], [2.234523, 3.471259, 0.152922], [1.070361, 1.788087, 2.06721], [2.238207, 3.433642, 4.063704], [1.062218, 1.790446, 6.051887], [2.248203, 3.432294, 8.070341], [2.220322, 0.971893, 0.018282], [1.071854, -0.679239, 2.050108], [2.234435, 0.968041, 4.054255], [1.058263, -0.676864, 6.069512], [2.215097, 0.942244, 8.020088], [-0.10516, 10.016005, 0.022633], [-1.279095, 8.364274, 2.046264], [-0.110536, 10.004121, 4.058312], [-1.293307, 8.366712, 6.065946], [-0.115469, 9.992349, 8.091551], [-0.09682, 7.538569, 0.042265], [-1.283946, 5.897612, 2.064119], [-0.113637, 7.542249, 4.053916], [-1.292387, 5.899727, 6.049319], [-0.074944, 7.517684, 7.957851], [-0.133161, 5.049739, 0.093318], [-1.290016, 3.430339, 2.046011], [-0.113072, 5.075987, 4.062295], [-1.280156, 3.427945, 6.033743], [-0.158312, 5.096235, 8.028828], [-0.064374, 2.589942, 0.087437], [-1.29421, 0.97846, 2.081026], [-0.108524, 2.61216, 4.054715], [-1.278093, 0.973084, 6.057004], [-0.090824, 2.638116, 8.023371], [-0.1485, 0.169767, 0.159191], [-1.274598, -1.504717, 2.078866], [-0.10717, 0.145508, 4.063069], [-1.27644, -1.499886, 6.059902], [-0.123219, 0.149583, 8.072287], [6.307581, 8.068598, 10.467134], [4.587144, 6.904506, 13.50272], [2.83613, 5.893272, 16.434014], [6.354069, 7.93574, 19.37089], [4.505062, 6.754617, 22.378224], [4.603996, 4.98608, 10.513483], [2.814522, 3.823794, 13.487814], [1.072032, 2.809759, 16.431504], [4.601955, 4.847355, 19.37543], [2.84348, 3.682866, 22.346702], [6.231324, 13.972487, 10.486148], [4.591068, 13.088902, 13.529753], [2.81989, 12.023741, 16.435202], [6.338539, 14.082546, 19.336847], [4.565889, 13.14896, 22.391727], [4.566643, 10.901127, 10.520835], [2.822018, 10.00338, 13.531418], [1.065198, 8.946004, 16.434739], [4.594724, 10.993509, 19.340797], [2.840702, 10.091282, 22.34284], [2.865057, 7.832512, 10.470391], [1.076967, 6.91227, 13.532188], [-0.69372, 5.869351, 16.433575], [2.829601, 7.906899, 19.343219], [1.198447, 7.014698, 22.377106], [1.0395, 4.695156, 10.457355], [-0.673793, 3.837835, 13.52578], [-2.458817, 2.787248, 16.43136], [1.051487, 4.837095, 19.346312], [-0.644805, 3.973141, 22.404546], [2.931942, 14.241033, 10.482649], [1.061839, 13.055039, 13.495814], [-0.688854, 12.053803, 16.432775], [2.82791, 14.087362, 19.353559], [1.122916, 12.934432, 22.396684], [1.090376, 11.215021, 10.454964], [-0.684628, 9.978541, 13.498527], [-2.44241, 8.974388, 16.43066], [1.060157, 11.011879, 19.366967], [-0.708956, 9.77951, 22.406648]]}, "relaxed_by_dft_angstrom": {"symbols": ["Fe", "Fe", "Fe", "Fe", "Fe", "Fe", "Fe", "Fe", "Fe", "Fe", "Fe", "Fe", "Fe", "Fe", "Fe", "Fe", "Fe", "Fe", "Fe", "Fe", "Fe", "Fe", "Fe", "Fe", "Fe", "Fe", "Fe", "Fe", "Fe", "Fe", "Fe", "Fe", "Fe", "Fe", "Fe", "Fe", "Fe", "Fe", "Fe", "Fe", "Fe", "Fe", "Fe", "Fe", "Fe", "Fe", "Fe", "Fe", "Fe", "Fe", "Fe", "Fe", "Fe", "Fe", "Fe", "Fe", "Fe", "Fe", "Fe", "Fe", "Fe", "Fe", "Fe", "Fe", "Fe", "Fe", "Fe", "Fe", "Fe", "Fe", "Fe", "Fe", "Fe", "Fe", "Fe", "Pb", "Pb", "Pb", "Pb", "Pb", "Pb", "Pb", "Pb", "Pb", "Pb", "Pb", "Pb", "Pb", "Pb", "Pb", "Pb", "Pb", "Pb", "Pb", "Pb", "Pb", "Pb", "Pb", "Pb", "Pb", "Pb", "Pb", "Pb", "Pb", "Pb", "Pb", "Pb", "Pb", "Pb", "Pb", "Pb", "Pb", "Pb", "Pb", "Pb"], "cell": [[7.041075, 0.0, 0.0], [0.0, 12.320864, 0.0], [0.61231, 0.985736, 24.748176]], "positions": [[4.612838, 11.623563, 0.085986], [3.402883, 10.004367, 2.02948], [4.581945, 11.646025, 4.056453], [3.416719, 10.004601, 6.087031], [4.58772, 11.674643, 8.012031], [4.540321, 9.188972, -0.007602], [3.415026, 7.534705, 2.057115], [4.587581, 9.182409, 4.055944], [3.421102, 7.536577, 6.090839], [4.569981, 9.189083, 8.176801], [4.594422, 6.735682, 0.028001], [3.415652, 5.07802, 2.023523], [4.58519, 6.717423, 4.062381], [3.395767, 5.08317, 6.078927], [4.600017, 6.710508, 8.172452], [4.577422, 4.2552, -0.037964], [3.423597, 2.604961, 2.037133], [4.581745, 4.256499, 4.051312], [3.403677, 2.610022, 6.092502], [4.57442, 4.232206, 8.001863], [4.590226, 1.769854, -0.051968], [3.398264, 0.151594, 2.025729], [4.58146, 1.79217, 4.064573], [3.4048, 0.153252, 6.059417], [4.581632, 1.796233, 8.14752], [2.2495, 10.819138, -0.060794], [1.050404, 9.189002, 2.03271], [2.232185, 10.82684, 4.060311], [1.053671, 9.190663, 6.066865], [2.278887, 10.820673, 8.124018], [2.232944, 8.333568, 0.10554], [1.057785, 6.71627, 2.022471], [2.237732, 8.36327, 4.059793], [1.074133, 6.712405, 6.06319], [2.20634, 8.385921, 8.031464], [2.237604, 5.891331, -0.031607], [1.056776, 4.259107, 2.058544], [2.23808, 5.896293, 4.051552], [1.06633, 4.255744, 6.099059], [2.228933, 5.918144, 8.167652], [2.244171, 3.455229, 0.114324], [1.06823, 1.789898, 2.029587], [2.237723, 3.431926, 4.06478], [1.060801, 1.790649, 6.080314], [2.24151, 3.432651, 8.153656], [2.219654, 0.976604, -0.056239], [1.073837, -0.67945, 2.027307], [2.234443, 0.970978, 4.05396], [1.058773, -0.673735, 6.100609], [2.225067, 0.952456, 8.087541], [-0.122477, 10.022982, -0.050954], [-1.280161, 8.361833, 2.015168], [-0.110657, 10.004628, 4.058066], [-1.295339, 8.367508, 6.08881], [-0.099458, 9.985509, 8.166191], [-0.099711, 7.539134, -0.041547], [-1.28264, 5.89761, 2.035846], [-0.11563, 7.5428, 4.052243], [-1.289886, 5.898195, 6.086665], [-0.080132, 7.517015, 8.021958], [-0.122297, 5.058488, 0.0245], [-1.288181, 3.432434, 2.017081], [-0.109831, 5.078835, 4.064426], [-1.278544, 3.429032, 6.057777], [-0.151972, 5.084472, 8.12335], [-0.069789, 2.603028, -0.006981], [-1.295823, 0.97585, 2.052989], [-0.111787, 2.609673, 4.05176], [-1.279394, 0.971889, 6.093681], [-0.099928, 2.629297, 8.092744], [-0.141668, 0.170535, 0.094413], [-1.274979, -1.502666, 2.049342], [-0.105826, 0.145673, 4.063797], [-1.272024, -1.500826, 6.083326], [-0.121054, 0.148598, 8.15663], [6.29124, 8.083877, 10.563472], [4.59057, 6.898653, 13.606709], [2.84077, 5.905912, 16.43162], [6.342133, 7.940245, 19.249434], [4.52341, 6.730213, 22.260582], [4.61235, 4.976647, 10.599098], [2.820013, 3.818635, 13.60944], [1.075785, 2.825042, 16.449654], [4.599186, 4.855523, 19.253706], [2.82692, 3.693828, 22.265644], [6.229023, 13.954198, 10.605882], [4.586754, 13.096162, 13.616829], [2.818206, 12.002349, 16.439171], [6.349022, 14.070849, 19.28026], [4.522998, 13.167837, 22.297379], [4.563277, 10.896703, 10.60642], [2.800146, 10.005137, 13.600598], [1.060075, 8.923469, 16.421061], [4.617382, 10.989562, 19.265596], [2.851374, 10.093447, 22.25911], [2.907998, 7.818119, 10.567352], [1.068862, 6.924309, 13.584658], [-0.697399, 5.848462, 16.415213], [2.833517, 7.899115, 19.248096], [1.199139, 7.034258, 22.257935], [1.060593, 4.700092, 10.577898], [-0.658072, 3.84277, 13.598451], [-2.463747, 2.768419, 16.433356], [1.036139, 4.830582, 19.267292], [-0.669465, 3.97223, 22.286347], [2.906029, 14.263428, 10.603247], [1.076763, 13.054632, 13.614825], [-0.683618, 12.071657, 16.444668], [2.828334, 14.09606, 19.257786], [1.13869, 12.913118, 22.300662], [1.067572, 11.234095, 10.578079], [-0.676617, 9.978344, 13.612797], [-2.441426, 8.992263, 16.426681], [1.053358, 11.016685, 19.251493], [-0.683632, 9.756652, 22.286076]]}}], "run_times": ["r²SCAN equation of state in the DFT code, 2 runs (1 atoms): 15 to 22 s each on 16 vCPUs (AMD EPYC, Intel Xeon).", "search for the joint's structure with the learned potential PET-OMat (115 atoms): 64 s on 16 vCPUs (AMD EPYC).", "r²SCAN relaxation (115 atoms): 3,453 s on 60 vCPUs (AMD EPYC).", "r²SCAN energy of the strained crystal, 4 runs (1 atoms): 17 to 59 s each on 16 vCPUs (AMD EPYC, Intel Xeon).", "r²SCAN relaxation, 2 runs (8 atoms): 21 to 71 s each on 16 vCPUs (AMD EPYC)."]}